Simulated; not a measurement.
{"formula": "ScTeBr", "space_group": "Pmmn", "property": "refractive index and optical absorption", "method": {"name": "r²SCAN+rVV10 by independent particles, moved to HSE06's gap, without excitons, local fields, phonons or spin–orbit coupling", "program": "dft", "known_error": "In our tests on 54 crystals with direct gaps over 1.2 eV, it missed the refractive index measured below the gap by 3% on average, while Abbe numbers were about a quarter too high, and absorption near the edge was often only half the measured."}, "notes": ["Local fields would lower the index and the absorption most for light polarised perpendicular to its layers. In our tests on four layered semiconductors, that index less the one within the layers was 0.2 to 0.6 too high, so a large birefringence may be half the real one, and a small one many times too small or of the wrong sign. If p, d or f levels of Te form a band edge, spin–orbit coupling mixes them, which can brighten a weak or forbidden transition, though not one that parity forbids, and can shrink the spread between polarisations.", "The onsets share the error of HSE06's gap. In our tests on 150 semiconductors to which it gave 1 to 4 eV, HSE06 missed the measured gap by 0.3 eV on average, and was up to about 1 eV too narrow in ionic ones."], "caution": "Some of these results are doubtful; see the notes after them.", "structure": {"origin_choice": 2, "cell": {"a": 3.949, "b": 5.808, "c": 7.923}, "sites": [["Sc", "2a", 0.25, 0.25, 0.1427], ["Te", "2b", 0.25, 0.75, 0.1273], ["Br", "2b", 0.25, 0.75, 0.631]], "relaxed_in": "r²SCAN+rVV10", "starting_structure": "a calculated one, made by putting other elements into a structure from the Materials Project or the Crystallography Open Database and relaxing it with the learned potential PET-OMat"}, "values": {"refractive_index_at_long_wavelengths": 2.67, "electronic_permittivity": 7.13, "refractive_index_at_589_nm": 3.07, "refractive_index_at_589_nm_by_polarisation": {"along a": 3.15, "along b": 3.37, "along c": 2.67}, "birefringence_at_long_wavelengths": 0.457, "birefringence_at_589_nm": 0.707, "abbe_number": null, "onset_of_direct_absorption_at_1_per_μm_eV": 1.79, "onset_above_band_gap_eV": 0.54, "onset_of_direct_absorption_at_10_per_μm_eV": 2.6, "direct_absorption_at_589_nm_per_μm": 6.9, "efficiency_of_an_ideal_solar_cell_0.5_μm_thick_by_direct_absorption_percent": 17.9}, "ground_state": {"method": "r²SCAN+rVV10", "program": "dft", "energy_above_hull_meV_per_atom": 23, "magnetic_order": "none"}, "notes_on_the_results": {"notes": ["Every transition is moved up by 0.48 eV, which makes the least direct gap 1.36 eV, as in HSE06. The band gap in HSE06 is 1.25 eV, and without phonons nothing is absorbed between the two.", "The transition across r²SCAN+rVV10's least direct gap, at Γ, is forbidden or nearly so: its Kane energy 2|p|²/m is under 0.01 eV. The first transition at that point whose mean Kane energy is 1 eV or more lies 0.49 eV higher.", "Direct absorption that is under 1 per μm, but can still matter in a thick piece, begins at the least direct gap of 1.36 eV.", "Some polarisation reaches 1 per μm at 1.78 eV, and at 2.60 eV all of them do, a spread of 0.81 eV. By axis, it is first reached at 1.78 eV along a, 1.79 eV along b and 2.60 eV along c.", "Up to 8 eV, the mean ε₂, smoothed by 0.1 eV, has a peak of 9.3 at 3.0 eV.", "Light of 589 nm lies above the direct gap, so the index there is the real part of a complex one, which we haven't tested and which can change fast with the wavelength. The mean index rises by 0.3312 from 656 to 486 nm, for an Abbe number of 6.3, which doesn't count, since the crystal absorbs at or near those wavelengths.", "Sunlight (AM1.5G) offers 37.5 mA/cm² above the band gap of 1.25 eV, of which a film 500 nm thick on a mirror, with no reflection at its front, absorbs 20.6 by direct transitions. With only the radiative loss of a perfect absorber with that gap, a film's efficiency would be 17.9%.", "Spin–orbit coupling, which is left out, narrows the least direct gap by 0.11 eV, and may move the onsets by as much.", "The remaining notes are on the crystal's structure and ground state.", "At its size, the gap in r²SCAN+rVV10 is typically 20 to 40% too narrow, by our tests, and can be under half the real one."]}, "run_times": {"this_property": ["HSE06 single point with band energies (6 atoms, 108 k-points, bands at 3 k-points): 27 s on 16 vCPUs (Intel Xeon).", "r²SCAN+rVV10 single point with independent-particle optics (6 atoms, 200 k-points, 100-point k-mesh for the optics, 77 bands, k·p interpolation between the k-points): 82 s on 4 vCPUs (Intel Xeon).", "r²SCAN+rVV10 single point with independent-particle optics (6 atoms, 200 k-points, 1 k-point for the optics, 21 empty bands): 27 s on 4 vCPUs (Intel Xeon).", "Together these used 14 vCPU-minutes."]}}